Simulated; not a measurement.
{"material": "amorphous Al₀.₇Ga₀.₃O₁.₀₉N₀.₂₇ on InAs", "family": "amorphous insulators on silicon, germanium and other cubic channels", "design": {"channel": "InAs", "host": "Al", "guest": "Ga", "share": 0.3, "nitrogen": 0.2}, "what": "one periodic stack of amorphous Al₀.₇Ga₀.₃O₁.₀₉N₀.₂₇ and InAs(001), with two interfaces", "formula": "Al56Ga24In48As40N24O96", "method": "A stack is periodic, with two abrupt interfaces on InAs(001), and has no native oxide, interlayer, hydrogen or fixed charge. Both of the channel's faces end in In. The insulator has just enough extra anions to take the electrons of the faces' cut bonds. The insulator was melted and quenched between the faces by the learned potential PET-MAD, with every mass set to 25 u, under restraints that keep the channel whole, its back bonds free of anions, the anions apart and the film unpolarised. Then r²SCAN relaxed it for up to about eight steps at one k-point, with the channel's inner planes held, and lined up the two sides by the potentials at their atoms. The insulator's edges are medians over 6 cells of the glass alone, which PET-MAD quenched and r²SCAN relaxed. They are from PBE0 with 1/ε∞ of exact exchange, in one snapshot of PET-MAD's zero-point and 300 K vibrations. The channel's edges are HSE06's at r²SCAN's lattice, with the valence edge raised as spin–orbit coupling raises r²SCAN's. The code is our DFT code, but for the channel's lattice and spin–orbit shift and the glass's ε∞, which are VASP's.", "check_against_measurements": {"summary": "This method failed its check, against internal photoemission from one group on 12 channels and photoemission from seven groups on silicon. Between channels, a change in the insulator's conduction edge over the channel's valence edge was 0.68 eV off (root mean square), where 0.5 was allowed and predicting no change gives 0.70. A change of insulator was 0.69 eV off for electrons, against 0.64, and 0.87 for holes, against 0.92. Without silica, both were about twice as far off as predicting no change. Against internal photoemission, the conduction edges of insulators other than silica lay 0.5 eV too low on silicon, on average, and 0.5 eV too high on germanium. Barriers for holes were 0.7 eV too high on average, and Al₂O₃'s and HfO₂'s on silicon 0.9 to 2.3 eV too high. Nine of the alloy channels weren't compared, SiGe among them. The channel's gap, which the barrier for electrons subtracts, is unchecked, as are the density, the permittivity and the bonds.", "properties": {}}, "caveats": ["The potential feels no long-range field, and it sets where the ions near the interface end up, and so the interface's dipole. Melting eight pairs again in r²SCAN moved their mean barriers by up to 0.7 eV, and the standard errors leave that out.", "A stack has a gap if r²SCAN gives it over 0.3 eV at its one k-point. The others are averaged in, and the mean is unsound if they are the majority.", "By our own rule, a cell is partly crystallised if its cations' strongest Bragg peak is over half a perfect crystal's. Glassy ones have 0.15 to 0.4 of it, and some lie between.", "The hybrid's gaps of these glasses can miss those of real films by about 2 eV either way. Silica's is 9.9 eV against a measured 8.9 (Afanas'ev and Stesmans, 2000)."], "against_photoemission": "This very pair wasn't compared. In the check's Al₂O₃ on InAs, the insulator's conduction edge over the channel's valence edge is 0.26 eV above one group's measured value, and the barrier for holes is 0.80 eV above what follows from that group's gap of the insulator. Nitrogen moves the valence edge, and this design may miss by another amount.", "this_stack": {"electron_barrier_ev": 2.042, "hole_barrier_ev": 2.651, "r2scan_gap_at_one_k_point_ev": 0.675}, "mean_of_all_stacks": {"electron_barrier_ev": 2.385, "hole_barrier_ev": 2.309, "percent_with_a_gap": 100.0}, "partly_crystallised": false, "strongest_bragg_peak_of_the_cations": 0.195, "mean_atom_of_the_channel_faces": {"bonds_to_insulator_anions": 2.375, "bonds_to_insulator_cations": 0.5, "bonds_along_the_face": 0.0, "share_with_under_four_bonds": 0.062}, "largest_force_left_ev_angstrom": 0.172, "quench_ps": 14.4, "structure_from_learned_potential": {"lattice_angstrom": [[12.219, 0.0, 0.0], [0.0, 12.219, 0.0], [0.0, 0.0, 33.353]], "sites_fractional": [["In", 0.9697, 0.0165, 0.4556], ["In", 0.3089, 0.2891, 0.4527], ["In", 0.0319, 0.5224, 0.4489], ["In", 0.2478, 0.7407, 0.462], ["In", 0.5279, 0.0193, 0.4439], ["In", 0.6657, 0.2185, 0.4685], ["In", 0.5404, 0.5195, 0.467], ["In", 0.7636, 0.7557, 0.4584], ["As", 0.145, 0.3746, 0.4104], ["As", 0.3865, 0.1367, 0.4043], ["As", 0.1251, 0.8864, 0.4183], ["As", 0.3832, 0.6225, 0.4175], ["As", 0.6319, 0.383, 0.4149], ["As", 0.8477, 0.1433, 0.4123], ["As", 0.6352, 0.8665, 0.4085], ["As", 0.8809, 0.6304, 0.4096], ["In", 0.9976, 0.248, 0.3686], ["In", 0.2487, 0.0005, 0.3671], ["In", 0.0087, 0.7608, 0.3671], ["In", 0.2603, 0.5075, 0.3658], ["In", 0.5137, 0.2657, 0.3638], ["In", 0.7552, 0.0036, 0.3651], ["In", 0.4953, 0.7464, 0.3669], ["In", 0.7554, 0.5013, 0.3662], ["As", 0.125, 0.125, 0.3206], ["As", 0.375, 0.375, 0.3206], ["As", 0.125, 0.625, 0.3206], ["As", 0.375, 0.875, 0.3206], ["As", 0.625, 0.125, 0.3206], ["As", 0.875, 0.375, 0.3206], ["As", 0.625, 0.625, 0.3206], ["As", 0.875, 0.875, 0.3206], ["In", 0.0, 0.0, 0.2748], ["In", 0.25, 0.25, 0.2748], ["In", 0.0, 0.5, 0.2748], ["In", 0.25, 0.75, 0.2748], ["In", 0.5, 0.0, 0.2748], ["In", 0.75, 0.25, 0.2748], ["In", 0.5, 0.5, 0.2748], ["In", 0.75, 0.75, 0.2748], ["As", 0.125, 0.375, 0.229], ["As", 0.375, 0.125, 0.229], ["As", 0.125, 0.875, 0.229], ["As", 0.375, 0.625, 0.229], ["As", 0.625, 0.375, 0.229], ["As", 0.875, 0.125, 0.229], ["As", 0.625, 0.875, 0.229], ["As", 0.875, 0.625, 0.229], ["In", 0.0, 0.25, 0.1832], ["In", 0.25, 0.0, 0.1832], ["In", 0.0, 0.75, 0.1832], ["In", 0.25, 0.5, 0.1832], ["In", 0.5, 0.25, 0.1832], ["In", 0.75, 0.0, 0.1832], ["In", 0.5, 0.75, 0.1832], ["In", 0.75, 0.5, 0.1832], ["As", 0.125, 0.125, 0.1374], ["As", 0.375, 0.375, 0.1374], ["As", 0.125, 0.625, 0.1374], ["As", 0.375, 0.875, 0.1374], ["As", 0.625, 0.125, 0.1374], ["As", 0.875, 0.375, 0.1374], ["As", 0.625, 0.625, 0.1374], ["As", 0.875, 0.875, 0.1374], ["In", 0.0042, 0.9938, 0.0903], ["In", 0.2526, 0.25, 0.0922], ["In", 0.9955, 0.5033, 0.0892], ["In", 0.241, 0.7585, 0.0921], ["In", 0.5037, 0.9978, 0.0923], ["In", 0.7517, 0.2534, 0.0893], ["In", 0.5073, 0.4943, 0.0916], ["In", 0.7547, 0.7501, 0.0884], ["As", 0.1453, 0.3902, 0.0459], ["As", 0.3746, 0.1202, 0.046], ["As", 0.1109, 0.8601, 0.0409], ["As", 0.3924, 0.6461, 0.0512], ["As", 0.6415, 0.3937, 0.0403], ["As", 0.8793, 0.1217, 0.0447], ["As", 0.6482, 0.9025, 0.046], ["As", 0.8687, 0.6185, 0.039], ["In", 0.0301, 0.2374, 0.0107], ["In", 0.2611, 0.9721, 0.0037], ["In", 0.973, 0.729, 0.98], ["In", 0.2702, 0.5422, 0.0017], ["In", 0.5295, 0.2342, 0.011], ["In", 0.7788, 0.0118, 0.9845], ["In", 0.5136, 0.7845, 0.0057], ["In", 0.7137, 0.5557, 0.976], ["Ga", 0.0132, 0.349, 0.8535], ["O", 0.2443, 0.6136, 0.7179], ["Al", 0.7555, 0.5899, 0.7661], ["N", 0.3876, 0.3988, 0.5728], ["O", 0.3709, 0.9979, 0.8574], ["Ga", 0.1533, 0.1311, 0.518], ["Al", 0.5731, 0.2185, 0.7156], ["O", 0.5276, 0.9002, 0.7322], ["O", 0.4531, 0.4823, 0.7184], ["O", 0.4809, 0.311, 0.6733], ["Al", 0.0922, 0.8417, 0.8032], ["Ga", 0.2496, 0.6085, 0.7761], ["O", 0.9524, 0.9282, 0.5583], ["Al", 0.5068, 0.4485, 0.6691], ["N", 0.359, 0.4372, 0.8901], ["O", 0.4717, 0.2755, 0.7484], ["O", 0.1888, 0.6212, 0.8787], ["O", 0.9577, 0.3052, 0.5624], ["O", 0.1758, 0.5003, 0.9514], ["O", 0.546, 0.8378, 0.5795], ["Ga", 0.7862, 0.3179, 0.8749], ["Al", 0.8539, 0.3404, 0.7777], ["Al", 0.035, 0.9957, 0.7317], ["N", 0.8801, 0.7074, 0.5175], ["N", 0.1276, 0.5195, 0.7889], ["O", 0.0156, 0.6129, 0.7134], ["O", 0.5189, 0.083, 0.9094], ["Al", 0.4239, 0.1147, 0.5222], ["O", 0.1315, 0.0962, 0.7299], ["O", 0.2942, 0.8099, 0.8886], ["O", 0.9142, 0.0125, 0.8455], ["O", 0.6689, 0.988, 0.8579], ["O", 0.0703, 0.5429, 0.6473], ["Ga", 0.7861, 0.1456, 0.7203], ["O", 0.157, 0.3877, 0.5986], ["O", 0.9701, 0.3133, 0.9573], ["O", 0.8497, 0.8508, 0.9753], ["Al", 0.0274, 0.0689, 0.6411], ["Al", 0.0256, 0.6725, 0.5283], ["O", 0.6505, 0.1351, 0.9759], ["O", 0.7923, 0.8171, 0.8561], ["Al", 0.5948, 0.1898, 0.9324], ["Al", 0.9864, 0.5152, 0.7615], ["O", 0.7847, 0.2848, 0.5084], ["Al", 0.6769, 0.8656, 0.8292], ["Al", 0.3888, 0.2198, 0.7878], ["Al", 0.8605, 0.9387, 0.6674], ["Al", 0.0773, 0.3966, 0.9385], ["Al", 0.8975, 0.2003, 0.5273], ["Ga", 0.1996, 0.2639, 0.6702], ["N", 0.011, 0.1323, 0.4993], ["Ga", 0.6575, 0.9781, 0.7394], ["Al", 0.9479, 0.4404, 0.5396], ["O", 0.3167, 0.9623, 0.7057], ["O", 0.0137, 0.4592, 0.8957], ["Al", 0.2661, 0.32, 0.8848], ["Ga", 0.5038, 0.7256, 0.5334], ["Al", 0.9017, 0.5594, 0.8952], ["O", 0.0287, 0.5508, 0.5605], ["N", 0.7016, 0.3065, 0.5903], ["Al", 0.7008, 0.5985, 0.6332], ["O", 0.7049, 0.9181, 0.9279], ["O", 0.1144, 0.7684, 0.556], ["O", 0.0208, 0.4274, 0.7106], ["Al", 0.8713, 0.9605, 0.7973], ["O", 0.8264, 0.6106, 0.6605], ["O", 0.7328, 0.9203, 0.7842], ["O", 0.8762, 0.8123, 0.6982], ["Al", 0.8744, 0.7174, 0.8255], ["O", 0.8916, 0.0566, 0.6247], ["O", 0.0874, 0.1304, 0.9652], ["O", 0.11, 0.6482, 0.4852], ["Al", 0.4972, 0.5542, 0.763], ["O", 0.2457, 0.5955, 0.5866], ["N", 0.382, 0.5601, 0.797], ["O", 0.7962, 0.877, 0.6252], ["O", 0.9124, 0.0348, 0.7562], ["Ga", 0.4818, 0.3492, 0.5329], ["Al", 0.7199, 0.3788, 0.5438], ["O", 0.3307, 0.0846, 0.7793], ["N", 0.9927, 0.3612, 0.7977], ["O", 0.7076, 0.6589, 0.5852], ["O", 0.5515, 0.8023, 0.8206], ["N", 0.6432, 0.0579, 0.6016], ["Al", 0.4234, 0.7932, 0.8572], ["O", 0.6282, 0.5175, 0.7769], ["O", 0.4196, 0.3893, 0.4816], ["O", 0.1301, 0.0055, 0.6084], ["O", 0.7981, 0.472, 0.8763], ["Ga", 0.959, 0.3015, 0.6874], ["O", 0.2997, 0.1723, 0.4996], ["O", 0.2799, 0.3188, 0.7739], ["N", 0.1769, 0.1981, 0.5673], ["O", 0.6034, 0.4371, 0.521], ["O", 0.4914, 0.8614, 0.8989], ["Al", 0.4085, 0.1889, 0.6654], ["Al", 0.4341, 0.7895, 0.6165], ["N", 0.7407, 0.3319, 0.8164], ["N", 0.698, 0.2372, 0.6803], ["O", 0.4017, 0.76, 0.668], ["Al", 0.9393, 0.5258, 0.6742], ["O", 0.8412, 0.4737, 0.754], ["O", 0.2671, 0.0192, 0.9419], ["O", 0.5155, 0.1065, 0.6833], ["N", 0.2406, 0.3982, 0.6911], ["Al", 0.2537, 0.0887, 0.5956], ["O", 0.1072, 0.7491, 0.9446], ["O", 0.1886, 0.9729, 0.5306], ["Ga", 0.3375, 0.9183, 0.5355], ["N", 0.3454, 0.7656, 0.5171], ["Ga", 0.4752, 0.8045, 0.772], ["Al", 0.7313, 0.3443, 0.6422], ["Al", 0.2731, 0.5483, 0.9146], ["O", 0.3664, 0.6109, 0.9481], ["O", 0.0764, 0.8591, 0.7472], ["N", 0.302, 0.2008, 0.6288], ["O", 0.5801, 0.5084, 0.9337], ["O", 0.7571, 0.6277, 0.8186], ["Al", 0.059, 0.9912, 0.8587], ["O", 0.1514, 0.9744, 0.8146], ["Al", 0.8623, 0.8556, 0.5269], ["O", 0.4728, 0.9254, 0.64], ["O", 0.8122, 0.4886, 0.5456], ["O", 0.944, 0.8363, 0.8024], ["Ga", 0.4219, 0.523, 0.848], ["N", 0.7448, 0.0099, 0.693], ["Al", 0.8102, 0.993, 0.5862], ["N", 0.6097, 0.7061, 0.96], ["Al", 0.2998, 0.976, 0.8139], ["N", 0.6476, 0.2764, 0.8927], ["O", 0.8691, 0.3968, 0.6561], ["O", 0.8539, 0.9007, 0.4767], ["N", 0.0529, 0.2214, 0.6496], ["O", 0.3067, 0.185, 0.8926], ["Ga", 0.5217, 0.3886, 0.9096], ["Al", 0.3514, 0.3508, 0.7253], ["N", 0.5505, 0.2018, 0.5261], ["O", 0.8008, 0.1084, 0.5501], ["Ga", 0.8113, 0.9713, 0.8863], ["Al", 0.2688, 0.0743, 0.7306], ["Al", 0.0674, 0.2724, 0.5948], ["Al", 0.5037, 0.632, 0.9287], ["Al", 0.1579, 0.7638, 0.8973], ["O", 0.8829, 0.254, 0.7331], ["O", 0.9212, 0.6533, 0.7759], ["O", 0.6413, 0.473, 0.6491], ["N", 0.4664, 0.2164, 0.8328], ["N", 0.3864, 0.0398, 0.5698], ["Al", 0.6918, 0.8036, 0.5992], ["O", 0.1687, 0.3351, 0.8456], ["Ga", 0.9739, 0.1687, 0.9257], ["Al", 0.1455, 0.5136, 0.6956], ["Al", 0.279, 0.3059, 0.5876], ["O", 0.452, 0.6582, 0.5819], ["Al", 0.4312, 0.8988, 0.6892], ["Ga", 0.7546, 0.6272, 0.5341], ["O", 0.3098, 0.8301, 0.5924], ["Ga", 0.3815, 0.6313, 0.695], ["O", 0.4923, 0.2817, 0.9499], ["O", 0.5571, 0.446, 0.8515], ["O", 0.9839, 0.421, 0.4916], ["Al", 0.5144, 0.9853, 0.5952], ["Al", 0.2564, 0.726, 0.5631], ["O", 0.9981, 0.9807, 0.6808], ["O", 0.8599, 0.0667, 0.9271], ["Al", 0.4214, 0.1238, 0.8718], ["O", 0.6563, 0.731, 0.6504], ["Ga", 0.9746, 0.7491, 0.7351], ["Ga", 0.6944, 0.4898, 0.8318], ["Ga", 0.7478, 0.7708, 0.9455], ["O", 0.9216, 0.2518, 0.8797], ["O", 0.1701, 0.2951, 0.9238], ["Al", 0.7642, 0.7264, 0.6878], ["Al", 0.1236, 0.5262, 0.5997], ["O", 0.6513, 0.1313, 0.7509], ["Al", 0.0926, 0.9164, 0.566], ["O", 0.4607, 0.6557, 0.8764], ["O", 0.4385, 0.9877, 0.4957], ["Ga", 0.6579, 0.0975, 0.6554], ["O", 0.4151, 0.5415, 0.647], ["Ga", 0.6009, 0.2794, 0.8358], ["Al", 0.5894, 0.9618, 0.9011], ["Al", 0.1935, 0.1389, 0.9257], ["O", 0.0882, 0.0984, 0.8903], ["O", 0.3144, 0.1973, 0.7066], ["N", 0.6249, 0.6678, 0.4999], ["O", 0.3563, 0.8406, 0.8048], ["O", 0.3866, 0.8704, 0.9772], ["O", 0.7151, 0.6866, 0.7326], ["Al", 0.6713, 0.1739, 0.5675], ["O", 0.1612, 0.7179, 0.8058], ["O", 0.0764, 0.8482, 0.8656], ["Al", 0.1031, 0.6084, 0.8354], ["O", 0.4701, 0.6839, 0.7393], ["Al", 0.1528, 0.3706, 0.7943], ["Al", 0.382, 0.535, 0.595], ["O", 0.7441, 0.8802, 0.5551], ["O", 0.9682, 0.6373, 0.855], ["Ga", 0.3569, 0.9074, 0.9244], ["N", 0.8436, 0.6406, 0.9371]]}, "structure_after_r2scan": {"lattice_angstrom": [[12.219, 0.0, 0.0], [0.0, 12.219, 0.0], [0.0, 0.0, 33.353]], "sites_fractional": [["In", 0.9615, 0.0008, 0.4577], ["In", 0.2991, 0.2801, 0.4559], ["In", 0.0247, 0.5127, 0.4503], ["In", 0.2419, 0.7248, 0.4641], ["In", 0.4893, 0.9839, 0.4387], ["In", 0.6695, 0.2267, 0.4694], ["In", 0.5325, 0.5081, 0.469], ["In", 0.7501, 0.7432, 0.4594], ["As", 0.1403, 0.3682, 0.4117], ["As", 0.3767, 0.1336, 0.4046], ["As", 0.1226, 0.8773, 0.4207], ["As", 0.3796, 0.6145, 0.4183], ["As", 0.6253, 0.3798, 0.4149], ["As", 0.8399, 0.1341, 0.4154], ["As", 0.6304, 0.8583, 0.408], ["As", 0.8761, 0.6254, 0.4112], ["In", 0.9915, 0.2446, 0.3696], ["In", 0.2406, 0.9927, 0.3669], ["In", 0.0047, 0.7563, 0.3679], ["In", 0.2555, 0.502, 0.3662], ["In", 0.5091, 0.2597, 0.3638], ["In", 0.75, 0.0003, 0.365], ["In", 0.4887, 0.7386, 0.3661], ["In", 0.7535, 0.4988, 0.3661], ["As", 0.125, 0.125, 0.3206], ["As", 0.375, 0.375, 0.3206], ["As", 0.125, 0.625, 0.3206], ["As", 0.375, 0.875, 0.3206], ["As", 0.625, 0.125, 0.3206], ["As", 0.875, 0.375, 0.3206], ["As", 0.625, 0.625, 0.3206], ["As", 0.875, 0.875, 0.3206], ["In", 0.0, 0.0, 0.2748], ["In", 0.25, 0.25, 0.2748], ["In", 0.0, 0.5, 0.2748], ["In", 0.25, 0.75, 0.2748], ["In", 0.5, 0.0, 0.2748], ["In", 0.75, 0.25, 0.2748], ["In", 0.5, 0.5, 0.2748], ["In", 0.75, 0.75, 0.2748], ["As", 0.125, 0.375, 0.229], ["As", 0.375, 0.125, 0.229], ["As", 0.125, 0.875, 0.229], ["As", 0.375, 0.625, 0.229], ["As", 0.625, 0.375, 0.229], ["As", 0.875, 0.125, 0.229], ["As", 0.625, 0.875, 0.229], ["As", 0.875, 0.625, 0.229], ["In", 0.0, 0.25, 0.1832], ["In", 0.25, 0.0, 0.1832], ["In", 0.0, 0.75, 0.1832], ["In", 0.25, 0.5, 0.1832], ["In", 0.5, 0.25, 0.1832], ["In", 0.75, 0.0, 0.1832], ["In", 0.5, 0.75, 0.1832], ["In", 0.75, 0.5, 0.1832], ["As", 0.125, 0.125, 0.1374], ["As", 0.375, 0.375, 0.1374], ["As", 0.125, 0.625, 0.1374], ["As", 0.375, 0.875, 0.1374], ["As", 0.625, 0.125, 0.1374], ["As", 0.875, 0.375, 0.1374], ["As", 0.625, 0.625, 0.1374], ["As", 0.875, 0.875, 0.1374], ["In", 0.0044, 0.9949, 0.0899], ["In", 0.249, 0.2532, 0.0918], ["In", 0.0008, 0.4961, 0.0896], ["In", 0.24, 0.7593, 0.0928], ["In", 0.5023, 0.9979, 0.0921], ["In", 0.7532, 0.2503, 0.0896], ["In", 0.5012, 0.4981, 0.09], ["In", 0.7568, 0.7455, 0.0888], ["As", 0.1431, 0.3883, 0.0451], ["As", 0.3681, 0.1154, 0.047], ["As", 0.1047, 0.8534, 0.042], ["As", 0.3759, 0.6419, 0.0492], ["As", 0.6382, 0.3884, 0.0409], ["As", 0.8701, 0.1135, 0.0448], ["As", 0.6387, 0.8883, 0.0466], ["As", 0.8595, 0.6009, 0.0432], ["In", 0.0063, 0.2469, 0.011], ["In", 0.262, 0.9593, 0.0064], ["In", 0.9585, 0.7014, 0.9828], ["In", 0.2296, 0.5787, 0.997], ["In", 0.5249, 0.2256, 0.013], ["In", 0.7639, 0.9869, 0.9882], ["In", 0.5023, 0.7711, 0.0048], ["In", 0.7049, 0.5293, 0.9774], ["Ga", 0.0123, 0.3092, 0.8606], ["O", 0.2279, 0.5791, 0.7191], ["Al", 0.7438, 0.5605, 0.7676], ["N", 0.3854, 0.3724, 0.5753], ["O", 0.3343, 0.9848, 0.8676], ["Ga", 0.1478, 0.1133, 0.5194], ["Al", 0.5605, 0.1961, 0.7187], ["O", 0.5262, 0.8735, 0.7345], ["O", 0.4416, 0.4612, 0.7198], ["O", 0.4671, 0.286, 0.6785], ["Al", 0.0846, 0.8086, 0.7967], ["Ga", 0.2316, 0.5693, 0.7777], ["O", 0.9424, 0.9078, 0.5604], ["Al", 0.4924, 0.4237, 0.6706], ["N", 0.3552, 0.4111, 0.8936], ["O", 0.4586, 0.2476, 0.753], ["O", 0.1764, 0.5953, 0.8822], ["O", 0.9535, 0.2873, 0.5643], ["O", 0.1788, 0.4718, 0.9511], ["O", 0.5359, 0.8173, 0.5806], ["Ga", 0.7743, 0.2939, 0.8782], ["Al", 0.8542, 0.309, 0.7837], ["Al", 0.0224, 0.9718, 0.7316], ["N", 0.8763, 0.6876, 0.5204], ["N", 0.1016, 0.4883, 0.7909], ["O", 0.9847, 0.5959, 0.7113], ["O", 0.5057, 0.0568, 0.9127], ["Al", 0.4193, 0.0949, 0.5217], ["O", 0.1265, 0.0627, 0.7314], ["O", 0.28, 0.7806, 0.8928], ["O", 0.9013, 0.9835, 0.8506], ["O", 0.6545, 0.9599, 0.859], ["O", 0.0655, 0.5175, 0.6481], ["Ga", 0.7724, 0.1326, 0.7205], ["O", 0.1547, 0.365, 0.6013], ["O", 0.957, 0.3661, 0.9722], ["O", 0.8365, 0.8252, 0.9788], ["Al", 0.0149, 0.0465, 0.6415], ["Al", 0.0204, 0.6527, 0.5305], ["O", 0.6415, 0.1164, 0.9797], ["O", 0.7782, 0.7892, 0.8572], ["Al", 0.5838, 0.1634, 0.9354], ["Al", 0.9742, 0.5095, 0.7577], ["O", 0.7846, 0.2729, 0.5124], ["Al", 0.6642, 0.8386, 0.8295], ["Al", 0.3723, 0.1937, 0.7922], ["Al", 0.8449, 0.9216, 0.6671], ["Al", 0.0635, 0.3905, 0.9403], ["Al", 0.8918, 0.1814, 0.5299], ["Ga", 0.1912, 0.2277, 0.672], ["N", 0.0041, 0.1127, 0.5028], ["Ga", 0.6538, 0.9571, 0.7413], ["Al", 0.9407, 0.4221, 0.541], ["O", 0.3156, 0.9228, 0.715], ["O", 0.0028, 0.4393, 0.8947], ["Al", 0.2531, 0.3016, 0.8897], ["Ga", 0.4969, 0.706, 0.5356], ["Al", 0.8875, 0.534, 0.8965], ["O", 0.0239, 0.53, 0.5622], ["N", 0.6902, 0.2846, 0.5924], ["Al", 0.6843, 0.5757, 0.6311], ["O", 0.6865, 0.8868, 0.9294], ["O", 0.1068, 0.7493, 0.5588], ["O", 0.0141, 0.4088, 0.7122], ["Al", 0.8663, 0.9353, 0.8012], ["O", 0.8138, 0.59, 0.6561], ["O", 0.7282, 0.8943, 0.786], ["O", 0.8512, 0.7948, 0.6977], ["Al", 0.8634, 0.6935, 0.8268], ["O", 0.8783, 0.0353, 0.6258], ["O", 0.0542, 0.1267, 0.9655], ["O", 0.107, 0.632, 0.488], ["Al", 0.4833, 0.5301, 0.765], ["O", 0.2408, 0.5735, 0.5872], ["N", 0.3656, 0.5255, 0.7988], ["O", 0.7798, 0.8579, 0.6258], ["O", 0.9086, 0.006, 0.76], ["Ga", 0.4776, 0.3294, 0.5333], ["Al", 0.7143, 0.3625, 0.5477], ["O", 0.3127, 0.0565, 0.7856], ["N", 0.9882, 0.2944, 0.8062], ["O", 0.6938, 0.6401, 0.5842], ["O", 0.5428, 0.7697, 0.8213], ["N", 0.6316, 0.0388, 0.6027], ["Al", 0.41, 0.7584, 0.8601], ["O", 0.6151, 0.4917, 0.7787], ["O", 0.4125, 0.3787, 0.4843], ["O", 0.1203, 0.9837, 0.6101], ["O", 0.7807, 0.4483, 0.8801], ["Ga", 0.9503, 0.2825, 0.6892], ["O", 0.2949, 0.1567, 0.5012], ["O", 0.2638, 0.2885, 0.7756], ["N", 0.1714, 0.177, 0.5692], ["O", 0.6002, 0.4169, 0.5223], ["O", 0.4737, 0.8394, 0.8977], ["Al", 0.4004, 0.1611, 0.6677], ["Al", 0.4279, 0.7641, 0.6188], ["N", 0.7323, 0.3041, 0.8201], ["N", 0.6839, 0.22, 0.6826], ["O", 0.3967, 0.7325, 0.6704], ["Al", 0.9285, 0.5086, 0.6713], ["O", 0.8413, 0.4468, 0.7628], ["O", 0.2385, 0.9996, 0.9458], ["O", 0.5079, 0.0819, 0.6862], ["N", 0.2335, 0.3612, 0.6924], ["Al", 0.2458, 0.0641, 0.5957], ["O", 0.1218, 0.692, 0.9592], ["O", 0.1817, 0.9541, 0.5331], ["Ga", 0.3299, 0.8982, 0.536], ["N", 0.339, 0.7456, 0.5199], ["Ga", 0.4621, 0.7851, 0.7746], ["Al", 0.7191, 0.3242, 0.6439], ["Al", 0.2721, 0.5241, 0.9155], ["O", 0.3573, 0.598, 0.9486], ["O", 0.0594, 0.8307, 0.7447], ["N", 0.2957, 0.1724, 0.6306], ["O", 0.5697, 0.4827, 0.9364], ["O", 0.7474, 0.6005, 0.8197], ["Al", 0.0436, 0.9455, 0.8651], ["O", 0.1374, 0.926, 0.8217], ["Al", 0.8553, 0.8349, 0.5279], ["O", 0.4642, 0.9018, 0.6424], ["O", 0.8067, 0.4713, 0.5506], ["O", 0.9448, 0.8141, 0.8102], ["Ga", 0.4125, 0.4904, 0.849], ["N", 0.7363, 0.9949, 0.6947], ["Al", 0.7997, 0.9721, 0.5863], ["N", 0.5993, 0.6805, 0.963], ["Al", 0.2831, 0.9493, 0.8211], ["N", 0.6357, 0.2492, 0.8955], ["O", 0.8583, 0.3768, 0.6585], ["O", 0.8456, 0.8836, 0.4785], ["N", 0.0426, 0.1983, 0.6513], ["O", 0.2959, 0.1712, 0.9031], ["Ga", 0.5132, 0.3629, 0.9116], ["Al", 0.3404, 0.3171, 0.7277], ["N", 0.5486, 0.181, 0.5236], ["O", 0.7926, 0.0899, 0.5515], ["Ga", 0.794, 0.934, 0.8878], ["Al", 0.2634, 0.0407, 0.7348], ["Al", 0.0625, 0.2519, 0.5964], ["Al", 0.4954, 0.607, 0.9308], ["Al", 0.1498, 0.7303, 0.9076], ["O", 0.8759, 0.2323, 0.7349], ["O", 0.9058, 0.6417, 0.7757], ["O", 0.6266, 0.4511, 0.65], ["N", 0.4508, 0.1899, 0.8374], ["N", 0.3805, 0.0189, 0.5699], ["Al", 0.6805, 0.7832, 0.5986], ["O", 0.1684, 0.3199, 0.8484], ["Ga", 0.9557, 0.1171, 0.9232], ["Al", 0.142, 0.475, 0.694], ["Al", 0.275, 0.281, 0.5898], ["O", 0.4494, 0.6334, 0.5841], ["Al", 0.4277, 0.8694, 0.6919], ["Ga", 0.75, 0.6079, 0.5344], ["O", 0.3037, 0.8061, 0.5958], ["Ga", 0.368, 0.605, 0.6972], ["O", 0.4835, 0.2581, 0.9526], ["O", 0.5478, 0.4168, 0.8526], ["O", 0.9732, 0.4108, 0.4924], ["Al", 0.5038, 0.963, 0.597], ["Al", 0.2486, 0.7065, 0.5652], ["O", 0.9838, 0.9581, 0.6813], ["O", 0.8392, 0.0279, 0.9294], ["Al", 0.4031, 0.1065, 0.8784], ["O", 0.6393, 0.7071, 0.6498], ["Ga", 0.9488, 0.7307, 0.7321], ["Ga", 0.6852, 0.4618, 0.8332], ["Ga", 0.7359, 0.7454, 0.9478], ["O", 0.9081, 0.234, 0.8922], ["O", 0.1374, 0.2755, 0.9222], ["Al", 0.7482, 0.6999, 0.6858], ["Al", 0.12, 0.5032, 0.6001], ["O", 0.6431, 0.1107, 0.7535], ["Al", 0.0831, 0.8964, 0.5672], ["O", 0.4516, 0.6246, 0.8777], ["O", 0.4268, 0.967, 0.4953], ["Ga", 0.6469, 0.0786, 0.6566], ["O", 0.3987, 0.5146, 0.6484], ["Ga", 0.5883, 0.2516, 0.8387], ["Al", 0.5741, 0.9348, 0.9019], ["Al", 0.1705, 0.1212, 0.9284], ["O", 0.075, 0.0669, 0.8911], ["O", 0.3073, 0.1614, 0.7092], ["N", 0.6179, 0.6511, 0.5014], ["O", 0.3493, 0.8207, 0.8115], ["O", 0.3829, 0.8669, 0.9753], ["O", 0.7083, 0.6451, 0.7296], ["Al", 0.6623, 0.1533, 0.5679], ["O", 0.1486, 0.6866, 0.8076], ["O", 0.0533, 0.823, 0.8906], ["Al", 0.0881, 0.5793, 0.8392], ["O", 0.4485, 0.6617, 0.7437], ["Al", 0.1338, 0.3366, 0.7971], ["Al", 0.3758, 0.5113, 0.5957], ["O", 0.7348, 0.8601, 0.555], ["O", 0.9535, 0.6137, 0.8567], ["Ga", 0.3365, 0.8982, 0.9218], ["N", 0.8342, 0.6173, 0.9397]]}, "definitions": "The barrier for holes is the channel's valence edge less the insulator's, and that for electrons is the insulator's conduction edge less the channel's. By our own rule, the glass's valence edge passes over one filled level for every 20 anions, which in oxides usually puts it 0.2 to 0.7 eV under the highest, and with nitrogen can put it further. Its conduction edge passes over up to as many empty levels that are spread over fewer than ten atoms.", "run_times": ["r²SCAN and HSE06 on the channel's crystal in our DFT code (8 atoms): 52 s on 16 vCPUs (AMD EPYC).", "melt, quench and vibrations of the glass with PET-MAD, 6 runs (125 atoms): 2,751 to 3,594 s each on 4 vCPUs (AMD EPYC).", "r²SCAN relaxation of the glass in our DFT code, 6 runs (125 atoms): 115 to 671 s each on 16 vCPUs (AMD EPYC, Intel Xeon).", "levels of the glass in our DFT code, once with HSE06 and twice with dielectric-dependent PBE0, 6 runs (125 atoms): 242 to 431 s each on 16 vCPUs (AMD EPYC, Intel Xeon).", "melt and quench of the insulator on the channel with PET-MAD, 10 runs (288 atoms): 669 to 1,565 s each on 16 vCPUs (AMD EPYC, Intel Xeon).", "r²SCAN relaxation of the stack in our DFT code, 10 runs (288 atoms): 308 to 745 s each on 16 vCPUs (AMD EPYC, Intel Xeon)."]}